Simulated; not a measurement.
{"formula": "Y2RhAu", "space_group": "P4/mmm", "property": "relaxed structure and formation energy", "method": {"name": "r²SCAN", "program": "our DFT code", "known_error": "On alloys and other crystals with few anions or none in our tests, it missed measured formation enthalpies by 0.05 eV per atom and volumes by 1.5% on average. Its competing phases and elements may have used any of our builds. Put on one zero, their energies agreed within 0.13 meV per atom in nine of ten, but about one magnetic run in fifty ended in another state."}, "notes": ["A learned potential took the relaxation's first steps, and DFT finished it. No distortion of lower symmetry was looked for, except any that an order of spins or orbitals brings, so the crystal may be unstable against one.", "The values with spin–orbit coupling rest on a further run, with no atom moved. All the others leave it out. In our tests on six compounds, our DFT code and VASP differed by 0.01 eV per atom on average in the coupling's effect on the formation energy.", "The hull is built from a list of measured and predicted phases of these elements, in the same method. Most of those were relaxed by a learned potential and then loosely by DFT, which in a few left the potential's cell as it was.", "In our tests the cohesive energies of 22 transition metals missed by 0.4 eV per atom on average, and a compound carries its elements' errors in proportion.", "The states at the Fermi level are averaged over about 0.1 eV.", "The formation energy is relative to hcp Y (ferromagnetic in r²SCAN, unlike the real metal; the moments lower that metal by about 40 meV per Y atom), fcc Rh and fcc Au."], "structure": {"cell": {"a": 3.481, "c": 7.103}, "sites": [["Y", "2g", 0, 0, 0.2368], ["Rh", "1c", 0.5, 0.5, 0], ["Au", "1d", 0.5, 0.5, 0.5]], "relaxed_in": "r²SCAN", "before_relaxation": {"source": "a calculated one from the Alexandria database", "space_group": "P4/mmm", "cell": {"a": 3.55, "c": 6.948}, "sites": [["Y", "2g", 0, 0, 0.238], ["Rh", "1c", 0.5, 0.5, 0], ["Au", "1d", 0.5, 0.5, 0.5]]}}, "values": {"formation_energy_eV_per_atom": -0.888, "energy_above_hull_meV_per_atom": 28, "cohesive_energy_eV_per_atom": 5.16, "band_gap_eV": 0.0, "states_at_fermi_level_per_eV_per_atom": 0.55, "unenhanced_sommerfeld_coefficient_mJ_per_K2_per_mol_of_atoms": 1.29, "density_g_per_cm3": 9.22, "volume_Å3_per_atom": 21.51, "magnetic_order": "none", "formation_energy_with_spin_orbit_eV_per_atom": -0.899, "band_gap_with_spin_orbit_eV": 0.0, "states_at_fermi_level_with_spin_orbit_per_eV_per_atom": 0.53, "dimensions_of_bonding": 3, "is_polar": false, "nearest_neighbours_Å": {"Y–Rh": 2.98, "Y–Au": 3.09}, "neighbours": {"Y": "4 Rh at 2.98 Å, 4 Au at 3.09 Å and 5 Y (1 at 3.36 and 4 at 3.48 Å)", "Rh": "8 Y at 2.98 Å, 4 Rh at 3.48 Å and 2 Au at 3.55 Å", "Au": "8 Y at 3.09 Å, 4 Au at 3.48 Å and 2 Rh at 3.55 Å"}, "lowest_mixture_of_other_formulas": [{"formula": "YAu", "space_group": "Cmcm", "share_of_atoms": 0.5, "formation_energy_eV_per_atom": -0.957, "structure_is_from": "the Materials Project"}, {"formula": "YRh", "space_group": "Pm-3m", "share_of_atoms": 0.5, "formation_energy_eV_per_atom": -0.874, "structure_is_from": "the Materials Project"}], "energy_above_that_mixture_meV_per_atom": 28}, "notes_on_the_results": {"notes": ["Another structure of this formula, one built by analogy in space group Fm-3m, lies 25 meV per atom above the crystal.", "No lower state came from starting with parallel or opposed spins."]}, "run_times": {"relaxation_and_ground_state": ["The learned potential PET-MAD, first guess at the structure, which DFT may not use (4 atoms): 23 s on 4 vCPUs (AMD EPYC).", "Our DFT code, r²SCAN single point, 11 runs: from 4 s (4 atoms, 100 k-points, spin-polarised) to 14 s (8 atoms, 192 k-points, spin-polarised, light settings) on 4 vCPUs (AMD EPYC), summing to 80 s.", "Our DFT code, r²SCAN relaxation (4 atoms, 432 k-points, 4 steps): 7 s on 4 vCPUs (AMD EPYC).", "Our DFT code, r²SCAN relaxation (4 atoms, 2,400 k-points, 5 steps): 21 s on 16 vCPUs (Intel Xeon).", "Our DFT code, r²SCAN single point with band energies (4 atoms, 512 k-points, bands at 228 k-points): 10 s on 4 vCPUs (AMD EPYC).", "Our DFT code, r²SCAN single point with density of states (4 atoms, 1,600 k-points): 11 s on 4 vCPUs (AMD EPYC).", "Our DFT code, r²SCAN+SOC single point with density of states (4 atoms, 1,600 k-points): 19 s on 16 vCPUs (Intel Xeon).", "Together these used 19 vCPU-minutes."]}}